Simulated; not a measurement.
{"formula": "Ag2ZnIn2S5", "space_group": "Cm", "property": "elastic stiffness", "method": {"name": "r²SCAN, from the stresses under strains of about 1% with the atoms relaxed, at 0 K", "program": "dft", "known_error": "In our tests of r²SCAN on semiconductors and insulators without moments, the bulk modulus was typically 6% from the measured one (167 crystals), and the shear modulus 4%, mostly too high (57)."}, "notes": ["The constants are the independent ones, in Voigt's notation, with x along a and y in the plane of a and b.", "The first three moduli are a polycrystal's, as Hill's means of Reuss's and Voigt's bounds, and they give the sound speeds and the Debye temperature. The hydrostatic bulk modulus is a single crystal's, in the limit of zero pressure. The minimum conductivity is Cahill's estimate of what vibrations alone would carry in the same solid fully disordered, at high temperature, and isn't the crystal's.", "An elastically stable crystal can still have unstable vibrations.", "The remaining notes are on the crystal's structure and ground state.", "r²SCAN puts Cu's and Ag's filled d levels too high, so such a compound's gap is typically 0.6 to 1.1 eV too narrow, and can close."], "values": {"bulk_modulus_GPa": 62.0, "shear_modulus_GPa": 18.2, "young_modulus_GPa": 49.8, "poisson_ratio": 0.37, "elastically_stable": true, "elastic_constants_GPa": {"C11": 101, "C12": 38.7, "C13": 53.7, "C22": 91.4, "C23": 50.2, "C33": 81.1, "C44": 24.3, "C55": 22.1, "C66": 10.6, "C15": -1.6, "C25": -3.3, "C35": 6.9, "C46": -4.5}, "density_g_per_cm3": 4.75, "hydrostatic_bulk_modulus_GPa": 61.9, "bulk_modulus_bounds_GPa": [61.9, 62.1], "shear_modulus_bounds_GPa": [16.3, 20.1], "universal_anisotropy_index": 1.2, "bulk_over_shear_modulus": 3.4, "young_moduli_along_x_y_z_GPa": [63.7, 57.5, 37.6], "linear_compressibilities_along_x_y_z_per_TPa": [4.61, 5.83, 5.72], "longitudinal_sound_speed_km_per_s": 4.26, "transverse_sound_speed_km_per_s": 1.96, "mean_sound_speed_km_per_s": 2.21, "debye_temperature_K": 230, "minimum_lattice_thermal_conductivity_W_per_m_K": 0.56}, "structure": {"cell": {"a": 20.968, "b": 3.983, "c": 5.85, "beta": 106.11}, "sites": [["Ag", "2a", 0, 0, 0], ["Ag", "2a", 0.2121, 0, 0.2053], ["Zn", "2a", 0.4121, 0, 0.4126], ["In", "2a", 0.6036, 0, 0.6119], ["In", "2a", 0.8095, 0, 0.8001], ["S", "2a", 0.1068, 0, 0.8678], ["S", "2a", 0.3171, 0, 0.0668], ["S", "2a", 0.5037, 0, 0.2748], ["S", "2a", 0.7065, 0, 0.4745], ["S", "2a", 0.9033, 0, 0.6208]], "relaxed_in": "r²SCAN", "starting_structure": "a calculated one, made by putting other elements into a structure from the Materials Project or the Crystallography Open Database and relaxing it with the learned potential PET-OMat"}, "ground_state": {"method": "r²SCAN", "program": "dft", "energy_above_hull_meV_per_atom": 21, "magnetic_order": "none"}, "run_times": {"this_property": ["r²SCAN relaxation in a fixed cell for the elastic constants, 9 runs (10 atoms, 225 k-points): from 28 s (3 steps) to 2.5 min (7 steps) on 16 vCPUs, summing to 12 min.", "r²SCAN single point for the elastic constants (10 atoms, 225 k-points): 23 s on 4 vCPUs (AMD EPYC).", "Together these used 3.1 vCPU-hours."]}}